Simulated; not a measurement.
{"formula": "K2PtNp3O12", "space_group": "R-3m", "property": "relaxed structure and formation energy", "method": {"name": "r²SCAN", "program": "dft", "known_error": "On compounds of Pa to Cm in our tests, with or without rVV10, it missed over 50 measured formation enthalpies by 0.07 to 0.08 eV per atom and 147 volumes by 2.2% on average."}, "notes": ["A learned potential took the relaxation's first steps, and DFT finished it. No distortion of lower symmetry was looked for, except any that an order of spins or orbitals brings, so the crystal may be unstable against one.", "The values with spin–orbit coupling rest on a further run, with no atom moved and the spins started along c. All the others leave it out. With Pa to Cm we haven't tested the coupling's effect on the formation energy against measurement, and it can differ much between functionals and between programs.", "The hull is built from a list of measured and predicted phases of these elements, in the same method. Most of those were relaxed by a learned potential and then loosely by DFT, which in a few left the potential's cell as it was.", "In our tests the cohesive energies of 22 transition metals missed by 0.4 eV per atom on average, and a compound carries its elements' errors in proportion.", "In our tests the cohesive energies of Th to Cm missed by up to 1 eV per atom.", "A label such as O1 counts that element's sites, in the structure's order.", "The formation energy is relative to bcc K, fcc Pt, α-Np and O₂ molecules.", "Our list of phases has no other structure of this formula, so none was compared.", "A partly filled 5f shell has several states in r²SCAN, and a calculation can end in one that is up to 0.1 eV per atom above the lowest, with another gap and another ranking of the magnetic orders.", "The moments on neptunium are the spins alone, without the orbital moment, which opposes the spin and is usually as large or larger. The real moments on neptunium, and their order, may be quite different, or they may vanish.", "Neptunium has no stable isotope, so this crystal is radioactive.", "With spin–orbit coupling a gap in r²SCAN is usually too narrow, so it needn't be nearer the real one than the gap without.", "r²SCAN can choose the wrong magnetic order, or give one to a crystal that really has none."], "caution": "Some of these results are doubtful; see the notes after them.", "values": {"formation_energy_eV_per_atom": -2.463, "energy_above_hull_meV_per_atom": 71, "cohesive_energy_eV_per_atom": 5.49, "band_gap_eV": 1.37, "gap_is_direct": false, "least_direct_gap_eV": 1.38, "density_g_per_cm3": 6.27, "volume_Å3_per_atom": 17.31, "magnetic_order": "ferrimagnetic", "kind_of_order_is_decided_in_this_method": false, "net_moment_μB_per_formula_unit": 1.0, "formation_energy_with_spin_orbit_eV_per_atom": -2.519, "band_gap_with_spin_orbit_eV": 1.19, "dimensions_of_bonding": 3, "is_polar": false, "nearest_neighbours_Å": {"Pt–O": 1.98, "Np–O": 1.99, "K–O": 3.14}, "neighbours": {"K": "9 O (3 at 3.14, 3 at 3.22 and 3 at 3.54 Å) [6 more O at 4.02 Å]", "Pt": "6 O at 1.98 Å [PtO₆ octahedron, angles 86 to 94°]", "Np": "6 O (2 at 1.99 and 4 at 2.10 Å) [NpO₆ octahedron]", "O1": "1 Pt at 1.98 Å, 1 Np at 1.99 Å and 1 K at 3.14 Å", "O2": "2 Np at 2.10 Å (137° apart) and 2 K at 3.22 and 3.54 Å"}, "shortest_distances_of_other_pairs_Å": {"Pt–Np": 3.72, "Np–Np": 3.9, "K–Np": 3.95}, "lowest_mixture_of_other_formulas": [{"formula": "K2Np2O7", "space_group": "Imma", "share_of_atoms": 0.611, "formation_energy_eV_per_atom": -2.895, "structure_is_from": "Alexandria"}, {"formula": "NpO3", "space_group": "I4/mcm", "share_of_atoms": 0.222, "formation_energy_eV_per_atom": -2.971, "structure_is_by_analogy": true}, {"formula": "PtO2", "space_group": "Pnnm", "share_of_atoms": 0.167, "formation_energy_eV_per_atom": -0.625, "structure_is_from": "the Materials Project"}], "energy_above_that_mixture_meV_per_atom": 71}, "structure": {"cell": {"a": 7.798, "c": 17.754}, "sites": [["K", "6c", 0, 0, 0.3496], ["Pt", "3a", 0, 0, 0], ["Np", "9d", 0.5, 0, 0.5], ["O", "18h", 0.1237, 0.8763, 0.9403], ["O", "18h", 0.1256, 0.8744, 0.1956]], "relaxed_in": "r²SCAN", "before_relaxation": {"source": "a calculated one from the Alexandria database", "space_group": "R-3m", "cell": {"a": 7.844, "c": 18.024}, "sites": [["K", "6c", 0, 0, 0.3565], ["Pt", "3a", 0, 0, 0], ["Np", "9d", 0.5, 0, 0.5], ["O", "18h", 0.124, 0.876, 0.9398], ["O", "18h", 0.1264, 0.8736, 0.1946]]}}, "notes_on_the_results": {"notes": ["Through its 6 O, Pt shares corners with 6 Np. Through its 6 O, Np shares corners with 2 Pt and 4 Np (Np–O–Np 137°). That count leaves out K.", "The magnetic order is undecided, since the lowest states are too close to rank with confidence.", "The gap depends on the order: in r²SCAN and on the same k-points, another state, with opposed spins and no net moment, has a gap that is 0.07 eV wider.", "The band gap runs from the top of the valence bands at the zone-boundary point k = (0, 0, 1.5) in the minority spin to the bottom of the conduction bands at the zone-boundary point k = (0, 0, 1.5) in the other. The least direct gap within one spin lies at the zone-boundary point k = (0, 0, 1.5). r²SCAN puts the filled 5f levels of neptunium too high and the empty ones too low, so the real gap may be much wider than r²SCAN's, as it was by 1.5 to 2 eV in our tests of three dioxides. Here k is in the reciprocal axes of the conventional cell."]}, "run_times": {"relaxation_and_ground_state": ["The learned potential PET-OMat, first guess at the structure, which DFT may not use (18 atoms): 13 s on 4 vCPUs (AMD EPYC).", "r²SCAN single point, 6 runs: from 7 s (18 atoms, 3×3×3 k-mesh, light settings) to 18 s (18 atoms, 32 k-points, spin-polarised, light settings) on 4 vCPUs (AMD EPYC), summing to 82 s.", "r²SCAN single point, 13 runs (spin-polarised): from 9 s to 5.8 min (both of those: 36 atoms, 16 k-points, light settings) on 16 vCPUs, summing to 14 min.", "r²SCAN relaxation (18 atoms, 3×3×3 k-mesh, spin-polarised, 6 steps): 38 s on 16 vCPUs (Intel Xeon).", "r²SCAN single point with band energies, 3 runs (18 atoms, spin-polarised): from 25 s (3×3×3 k-mesh, bands at 12 k-points) to 2.0 min (6×6×6 k-mesh, bands at 113 k-points) on 16 vCPUs (Intel Xeon), summing to 3.9 min.", "r²SCAN+SOC single point with band energies, 2 runs (18 atoms, 3×3×3 k-mesh): 2.7 min (bands at 12 k-points) and 8.7 min (with a search for the band edges over many further k-points) on 16 vCPUs (Intel Xeon).", "Together these used 8.0 vCPU-hours."]}}